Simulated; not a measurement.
{"formula": "Cr3AlC2", "space_group": "P6_3/mmc", "property": "phonon spectrum", "method": {"name": "harmonic phonons by finite displacements in r²SCAN", "program": "The DFT code for the forces and phonopy 4.13 for the interpolation, with our own scripts for the force constants and sums", "known_error": "In our tests on crystals that r²SCAN makes magnetic metals, the highest optical frequency at Γ, without any longitudinal shift, was typically 4% from the measured one and at worst 19% (12 crystals), but it gave a stable ferromagnet (hcp Co) a large imaginary mode in two programs."}, "notes": ["The force constants are from frozen waves at 8 distinct wavevectors, on a superlattice that is at least 11 Å across. The softest waves were calculated again with more k-points.", "The electrons are smeared by 0.15 eV, which weakens any anomaly that comes from the Fermi surface.", "The sums over the modes are given whether or not the crystal survives to each temperature, and leave out anharmonicity, thermal expansion, the electrons' part and the spins' part.", "The forces are those of its calculated ferrimagnetic order at 0 K.", "The k-points can move a metal's low modes far: in our tests a denser mesh raised one by half in one metal, and made a large imaginary one real in another.", "An instability that the Fermi surface causes between the calculated wavevectors could be missed, as could a weak one to a uniform strain.", "The Debye temperature is that of a Debye spectrum with the same mean frequency, and can lie far from the usual one, which rests on the sound waves.", "The dispersion's lines are in the reciprocal axes of the conventional cell, and run from Γ up to the wave that doubles the primitive cell. A point with * is interpolated, which is least sure for the lowest branches, and can make a real mode imaginary.", "The remaining notes are on the crystal's structure and ground state.", "r²SCAN puts the magnetic metals Cr, Fe and Co too low in energy beside many of their compounds, so one that has been made can seem unstable, most of all where that element is among its competing phases.", "r²SCAN can give a metal moments that are too large, or that the real one lacks, and can choose the wrong order."], "values": {"has_imaginary_modes": false, "highest_frequency_cm-1": 713, "optical_frequencies_at_gamma_cm-1": [67, 67, 118, 118, 121, 160, 160, 168, 168, 176, 187, 187, 249, 249, 249, 249, 259, 284, 332, 340, 345, 453, 486, 632, 637, 637, 641, 641, 643, 659, 659, 660, 660], "frequencies_at_zone_boundary_cm-1": {"A": [42, 42, 42, 42, 71, 71, 137, 137, 137, 137, 182, 182, 182, 182, 219, 219, 249, 249, 249, 249, 311, 311, 348, 348, 471, 471, 639, 639, 639, 639, 639, 639, 660, 660, 660, 660], "M": [178, 179, 193, 204, 212, 213, 221, 222, 222, 228, 233, 233, 235, 238, 285, 287, 291, 292, 297, 303, 308, 311, 352, 354, 495, 497, 558, 558, 635, 637, 639, 640, 649, 650, 680, 682], "L": [178, 178, 198, 198, 212, 212, 222, 222, 225, 225, 234, 234, 236, 236, 286, 286, 293, 293, 298, 298, 310, 310, 353, 353, 495, 495, 558, 558, 636, 636, 640, 640, 650, 650, 681, 681]}, "dispersion_cm-1": {"(ζ, 0, 0)": {"ζ = 0": [0, 0, 0, 67, 67, 118, 118, 121, 160, 160, 168, 168, 176, 187, 187, 249, 249, 249, 249, 259, 284, 332, 340, 345, 453, 486, 632, 637, 637, 641, 641, 643, 659, 659, 660, 660], "ζ = 1/4": [122, 132, 137, 146, 146, 155, 173, 174, 195, 207, 209, 213, 232, 238, 240, 240, 244, 258, 261, 291, 294, 318, 329, 334, 502, 507, 558, 564, 640, 640, 661, 661, 662, 663, 678, 680], "ζ = 1/2": [178, 179, 193, 204, 212, 213, 221, 222, 222, 228, 233, 233, 235, 238, 285, 287, 291, 292, 297, 303, 308, 311, 352, 354, 495, 497, 558, 558, 635, 637, 639, 640, 649, 650, 680, 682]}, "(ζ, ζ, 0)": {"ζ = 0": [0, 0, 0, 67, 67, 118, 118, 121, 160, 160, 168, 168, 176, 187, 187, 249, 249, 249, 249, 259, 284, 332, 340, 345, 453, 486, 632, 637, 637, 641, 641, 643, 659, 659, 660, 660], "ζ = 1/3*": [196, 196, 197, 202, 213, 213, 227, 227, 245, 245, 256, 256, 262, 272, 275, 280, 280, 287, 305, 305, 307, 307, 308, 309, 539, 539, 541, 541, 637, 637, 638, 638, 654, 659, 712, 713], "ζ = 1/2": [178, 179, 193, 204, 212, 213, 221, 222, 222, 228, 233, 233, 235, 238, 285, 287, 291, 292, 297, 303, 308, 311, 352, 354, 495, 497, 558, 558, 635, 637, 639, 640, 649, 650, 680, 682]}, "(0, 0, ζ)": {"ζ = 0": [0, 0, 0, 67, 67, 118, 118, 121, 160, 160, 168, 168, 176, 187, 187, 249, 249, 249, 249, 259, 284, 332, 340, 345, 453, 486, 632, 637, 637, 641, 641, 643, 659, 659, 660, 660], "ζ = 1/4*": [21, 21, 36, 59, 59, 104, 124, 124, 151, 151, 174, 174, 186, 186, 192, 244, 249, 249, 249, 249, 295, 324, 345, 346, 459, 482, 634, 638, 638, 641, 641, 642, 659, 659, 660, 660], "ζ = 1/2": [42, 42, 42, 42, 71, 71, 137, 137, 137, 137, 182, 182, 182, 182, 219, 219, 249, 249, 249, 249, 311, 311, 348, 348, 471, 471, 639, 639, 639, 639, 639, 639, 660, 660, 660, 660]}}, "density_of_states": {"bin_width_cm-1": 40, "percent_of_modes": [0, 1, 2, 4, 12, 16, 13, 13, 6, 0, 0, 0, 4, 6, 1, 7, 12, 4]}, "mean_frequency_cm-1": 363, "mean_frequency_by_element_cm-1": {"Cr": 251, "Al": 243, "C": 589}, "debye_temperature_of_the_mean_frequency_K": 695, "widest_gap_cm-1": 99, "branch_groups": [{"branches": 24, "range_cm-1": [0, 354], "kinetic_energy_percent": {"Cr": 71, "Al": 25}}, {"branches": 12, "range_cm-1": [453, 713], "kinetic_energy_percent": {"C": 93}}], "zero_point_energy_meV_per_atom": 67.4, "vibrational_free_energy_meV_per_atom": {"50 K": 67, "100 K": 66, "200 K": 59, "298 K": 44, "600 K": -37, "1000 K": -201}, "vibrational_entropy_J_per_K_mol_atoms": {"50 K": 0.5, "100 K": 3.3, "200 K": 11.1, "298 K": 17.9, "600 K": 32.9, "1000 K": 45.0}, "isochoric_heat_capacity_J_per_K_mol_atoms": {"50 K": 1.6, "100 K": 7.3, "200 K": 15.1, "298 K": 19.1, "600 K": 23.1, "1000 K": 24.2}, "isochoric_specific_heat_at_298_K_J_per_g_K": 0.552, "mean_on_site_force_constant_N_per_m": {"Cr": 223, "Al": 100, "C": 256}, "rms_displacement_along_one_axis_at_298_K_Å": {"Cr": 0.062, "Al": 0.08, "C": 0.066}, "rms_displacement_along_one_axis_at_0_K_Å": {"Cr": 0.039, "Al": 0.053, "C": 0.052}, "rms_displacement_by_axis_at_298_K_Å": {"Cr": {"c": 0.061, "perpendicular to c": 0.063}, "Al": {"c": 0.066, "perpendicular to c": 0.086}, "C": {"c": 0.069, "perpendicular to c": 0.064}}}, "structure": {"cell": {"a": 2.95, "c": 17.325}, "sites": [["Cr", "2a", 0, 0, 0], ["Cr", "4f", "1/3", "2/3", 0.1262], ["Al", "2b", 0, 0, 0.25], ["C", "4f", "1/3", "2/3", 0.5693]], "relaxed_in": "r²SCAN", "starting_structure": "a calculated one from the Open Quantum Materials Database"}, "ground_state": {"method": "r²SCAN", "program": "dft", "energy_above_hull_meV_per_atom": 34, "magnetic_order": "ferrimagnetic"}, "notes_on_the_results": {"notes": ["The zone's boundary is listed only where a wave doubles the cell. The softest mode there has 78% of its kinetic energy on Cr, 12% on C and 10% on Al, and moves the atoms mostly perpendicular to c."]}, "run_times": {"this_property": ["r²SCAN single point, 50 runs (spin-polarised): from 22 s (12 atoms, 1,600 k-points) to 19 min (48 atoms, 400 k-points) on 16 vCPUs (Intel Xeon), summing to 7.9 h.", "r²SCAN single point, 2 runs (48 atoms, 400 k-points, spin-polarised): 3.4 to 10 min each on 32 vCPUs.", "phonopy, phonon spectrum and thermal properties from given force constants (12 atoms): 3 s on 4 vCPUs (AMD EPYC).", "phonopy, phonon density of states from given force constants (12 atoms): 3 s on 4 vCPUs (AMD EPYC).", "phonopy, phonon dispersion from given force constants (12 atoms): 2 s on 4 vCPUs (AMD EPYC).", "Together these used 134 vCPU-hours."]}}